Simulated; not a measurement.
{"subject": "A step of wet etching: the Si–H bond of Si(OH)–H on an edge of a ten-atom cage cut from silicon and capped with H, as on a (100) face, attacked in water by NH₂O⁻, with 3 further water molecules", "context": "The cluster is a free molecule that stands for one site of silicon, with no lattice to hold it. The etchant is met in alkalis with hydroxylamine. Clusters and etchants are crossed systematically, so this needn't be a workable etch, and one step's rate isn't a film's etch rate.", "cluster_smiles": "O[Si:1]1([H:2])[SiH]2[SiH2][SiH]3[SiH2][SiH]([SiH2]2)[SiH2][SiH]1[SiH2]3", "etchant_smiles": "[O-:3]N", "numbered_atoms": "1 is the centre, 2 leaves it, and 3 or an atom like it attacks. Protons on N, O, S and halogens are free to move, so the names are of the starting forms.", "total_charge": -1, "method": {"search": "A learned potential (OrbMol-v2), with a correction for the solvent that we fitted to DFT, searched at random for the complexes, intermediates and saddles, with protons passing directly or by way of the other molecules. It kept only paths on which the named etchant breaks the named bond, though a water may bind the centre too, and which leave the cluster's other bonds whole. So an attack by another of the molecules, on another bond or on a capping group may be faster. Most of that search ran on a quicker network that we taught to copy the potential, which then refined the lowest. All structures are closed shells, so no path by way of radicals, or of the solid's own electrons and holes, was searched.", "structures_and_vibrations": "B3LYP-D4 in PySCF, in a C-PCM continuum of water with SMD's radii (but at least 2 Å for metals), then converged the lowest candidates, followed each saddle downhill to both its ends by relaxations in short steps, and gave the vibrations, by differences of its forces. Its basis is def2-SVP on H to F, and def2-TZVP on heavier atoms without the main groups' f functions, with diffuse functions on N, chalcogens and halogens. Every structure, vibration and energy here is from DFT or beyond. ", "energies": "Final energies are single points by PySCF, in the def2-TZVPD basis with density fitting, in SMD's continuum of water at 25 °C, with SMD18's radii for Br and I and at least 2 Å for each metal. Elements past Kr have def2's scalar-relativistic core potentials, and there is no other relativity, no spin–orbit coupling and no counterpoise correction. The second continuum is C-PCM, with 1.2 times the van der Waals radii (1.32 Å for H, and at least 2.4 Å for metals) and no surface tensions. The values in a vacuum are on the same structures. There most ions with two or more negative charges don't bind their last electrons, which only the basis holds in. CCSD(T) is a composite estimate of its basis limit in a vacuum, with ωB97M-V's solvation energy added: Hartree–Fock in quadruple zeta, MP2's correlation extrapolated from triple and quadruple zeta (both by PySCF), and Psi4's DLPNO-CCSD(T) less its local MP2 in triple zeta, with its normal cut-offs, but for a tight one on pairs and looser ones on triples. The bases are jun-cc-pV(n+d)Z for H, B to F and Al to Cl, cc-pwCVnZ for the d block, and aug-cc-pwCVnZ less its highest diffuse shell for the heavier p block, with core potentials from Cu on. The d block's outer cores and the heavier p block's d shells are correlated, and other cores are frozen. On 14 small reactions of ours, the local approximation was 0.014 eV (0.6% of their mean size) from canonical CCSD(T) on average, and at most 0.04 eV (3%), and bound every complex a little too weakly.", "charges_and_bond_orders": "Charges, Wiberg's bond orders (both in intrinsic atomic orbitals) and frontier levels are ωB97M-V's in SMD. Atoms are numbered by their lines in that point's own structure, and angles are in degrees.", "free_energies": "A free energy adds to each method's energy the zero-point and thermal terms of a rigid rotor and harmonic oscillator, with Grimme's free-rotor entropy for soft modes, at 1 mol/L. Each state is the lowest arrangement that was found for it, with no symmetry number or entropy of conformers, so values are for one bond. Changes of conformer and of hydrogen bonds, the moves of protons away from an intermediate's centre or within the reactants' and products' complexes, and a metal's uptake of water are all taken to be fast.", "barriers_and_rates": "The barrier is the largest rise in free energy along the path, from the separate reactants, their complex, or any intermediate that is reached before that rise's top. B3LYP-D4, with estimated thermal terms, judges which minima off the path are so reached. But where such a minimum seemed deep enough to raise the barrier, and its way in lay within about 30 kJ/mol of that top, ωB97M-V at 25 °C settles it for all methods. Every method's barrier is along the path that is lowest by ωB97M-V, which needn't be its own lowest. Rates are Eyring's, with no tunnelling or recrossing. The continuum is that of pure water at 25 °C at every temperature, which is a rough stand-in for a hot or concentrated bath, and its own entropy is counted in the energy. Bringing molecules together costs a gas's entropy here, so a barrier from the separate reactants probably grows too fast with temperature, by roughly 15 kJ/mol in 100 K, and these rates give no reliable activation energy."}, "known_errors": "These calculations missed their check against measurements, in every method. On 31 measured rates of molecules in water, ωB97M-V's barriers are 13 kJ/mol (17%) off on average, which is over a hundredfold in rate. It orders 49 of 53 clearly different pairs of molecules' rates rightly, but its differences are about as far off as the measured ones are large. Against 19 etch rates of Si, Ge and their compounds, each taken as one site's barrier, it's 27 kJ/mol (30%) off, and orders only 16 of 21 clear pairs rightly, so it doesn't predict selectivities. Its 22 activation energies are 30 kJ/mol (51%) too low on average. No molecule tested an oxidation, fluoride's attack on Si, or any bond of Si or Ge but Si–O, and nothing tested HfO₂, ZrO₂, a low-k film or any III–V compound but AlN. For Si–Si and Si–H bonds, ωB97M-V's barriers are 4 kJ/mol (5%) off on average against five etch rates of silicon, in baths with no oxidant. In our own tests, three new searches in place of the one, with an earlier and less thorough way of following them up, moved 102 barriers by 4 kJ/mol (6%) on average, 13 of them by over 10, and by at most 26. Converging and vibrating the structures again in a triple-zeta basis on every atom moved 21 smaller cases' barriers by 1.2 kJ/mol (1.4%) on average, and by at most 4. The forces leave out the grid's response. Adding it, on a finer grid, moved 34 structures' free energies by 0.3 kJ/mol on average (0.4% of a typical barrier), and by at most 3.", "separate_reactants": {"about": "The zero of every level is the cluster alone at 1 mol/L, and the etchant together with its waters at 1 mol/L, each in the continuum. The etchant's waters are arranged as in a further search, for forms with fewer hydrogen bonds, whose softer vibrations lower the free energy. ", "cluster": {"centre": "Si2", "centre's_charge": 0.74, "centre's_neighbours": [{"atoms": "Si2–H13", "group": "H, which leaves", "length_ang": 1.492, "bond_order": 0.9, "charge": -0.15}, {"atoms": "Si2–O1", "group": "OH", "length_ang": 1.675, "bond_order": 0.75, "charge": -0.9, "hydrogen_bonds_accepted": 0, "angle_from_the_leaving_atom": 110}, {"atoms": "Si2–Si3", "group": "SiH(Si)(Si)", "length_ang": 2.344, "bond_order": 0.97, "charge": 0.01, "angle_from_the_leaving_atom": 110}, {"atoms": "Si2–Si10", "group": "SiH(Si)(Si)", "length_ang": 2.351, "bond_order": 0.94, "charge": -0.02, "angle_from_the_leaving_atom": 109}], "highest_filled_eV": -9.195, "lowest_empty_eV": 0.374}, "etchant_with_its_waters": {"molecules": "H₂NO⁻ + 3 H₂O", "highest_filled_eV": -8.154, "imaginary_modes_counted_as_real_per_cm": ["20i"]}}, "mechanism": "associative: the centre takes a new group, and the bond breaks afterwards", "lowest_path_found": [{"point": "the reactants' complex", "molecules": "Si₁₀H₁₅O⁻ + H₃NO + 3 H₂O", "free_energy_at_25_C_kJ_per_mol": {"ωB97M-V": -13.1, "PBE0-D3(BJ)": -16.7, "r²SCAN-D4": -18.4, "LC-ωPBE-D3(BJ)": -7.7, "ωB97M-V in C-PCM": -17.7}, "energy_without_thermal_terms_by_ωB97M-V_kJ_per_mol": -91.8, "centre": "Si2", "centre's_charge": 0.77, "centre's_neighbours": [{"atoms": "Si2–H3", "group": "H, which leaves", "length_ang": 1.502, "bond_order": 0.88, "charge": -0.18}, {"atoms": "Si2–O1", "group": "O", "length_ang": 1.615, "bond_order": 0.91, "charge": -1.01, "hydrogen_bonds_accepted": 3, "angle_from_the_leaving_atom": 112}, {"atoms": "Si2–Si4", "group": "SiH(Si)(Si)", "length_ang": 2.362, "bond_order": 0.92, "charge": -0.03, "angle_from_the_leaving_atom": 106}, {"atoms": "Si2–Si11", "group": "SiH(Si)(Si)", "length_ang": 2.362, "bond_order": 0.91, "charge": -0.04, "angle_from_the_leaving_atom": 106}]}, {"point": "saddle 1", "what": "Between the two ends of its descents, Si2–O13 forms and H35 moves from N14 to O1.", "unstable_mode_per_cm": "129i", "that_mode_mostly_changes": ["Si2–O13"], "free_energy_at_25_C_kJ_per_mol": {"ωB97M-V": 23.9, "PBE0-D3(BJ)": 25.8, "r²SCAN-D4": 19.9, "LC-ωPBE-D3(BJ)": 30.0, "ωB97M-V in C-PCM": 26.7}, "energy_without_thermal_terms_by_ωB97M-V_kJ_per_mol": -54.9, "centre": "Si2", "centre's_charge": 0.78, "centre's_neighbours": [{"atoms": "Si2–H3", "group": "H, which leaves", "length_ang": 1.489, "bond_order": 0.89, "charge": -0.16}, {"atoms": "Si2–O1", "group": "OH", "length_ang": 1.674, "bond_order": 0.75, "charge": -0.9, "hydrogen_bonds_accepted": 1, "angle_from_the_leaving_atom": 113}, {"atoms": "Si2–Si4", "group": "SiH(Si)(Si)", "length_ang": 2.354, "bond_order": 0.92, "charge": -0.01, "angle_from_the_leaving_atom": 111}, {"atoms": "Si2–Si11", "group": "SiH(Si)(Si)", "length_ang": 2.391, "bond_order": 0.88, "charge": -0.04, "angle_from_the_leaving_atom": 102}, {"atoms": "Si2–O13", "group": "O(N)", "length_ang": 2.478, "bond_order": 0.15, "charge": -0.66, "hydrogen_bonds_accepted": 2, "angle_from_the_leaving_atom": 81}], "other_changing_bonds": [{"atoms": "O1–H35", "length_ang": 1.022, "bond_order": 0.67}]}, {"point": "intermediate 1", "what": "an adduct", "molecules": "Si₁₀H₁₈NO₂⁻ + 3 H₂O", "free_energy_at_25_C_kJ_per_mol": {"ωB97M-V": -10.8, "PBE0-D3(BJ)": -3.6, "r²SCAN-D4": -6.7, "LC-ωPBE-D3(BJ)": 3.3, "ωB97M-V in C-PCM": -7.5}, "energy_without_thermal_terms_by_ωB97M-V_kJ_per_mol": -91.1, "centre": "Si2", "centre's_charge": 0.95, "centre's_neighbours": [{"atoms": "Si2–H3", "group": "H, which leaves", "length_ang": 1.501, "bond_order": 0.83, "charge": -0.2}, {"atoms": "Si2–O1", "group": "OH", "length_ang": 1.711, "bond_order": 0.67, "charge": -0.86, "hydrogen_bonds_accepted": 1, "angle_from_the_leaving_atom": 123}, {"atoms": "Si2–Si4", "group": "SiH(Si)(Si)", "length_ang": 2.509, "bond_order": 0.71, "charge": -0.12, "angle_from_the_leaving_atom": 87}, {"atoms": "Si2–Si11", "group": "SiH(Si)(Si)", "length_ang": 2.369, "bond_order": 0.88, "charge": -0.06, "angle_from_the_leaving_atom": 116}, {"atoms": "Si2–O13", "group": "O(N)", "length_ang": 1.828, "bond_order": 0.47, "charge": -0.64, "hydrogen_bonds_accepted": 1, "angle_from_the_leaving_atom": 84}]}, {"point": "saddle 2", "what": "Between the two ends of its descents, Si2–H3 breaks, H18 moves from O1 to O16 and H37 moves from O16 to H3.", "unstable_mode_per_cm": "1226i", "that_mode_mostly_changes": ["O16–H37", "H3–H37"], "free_energy_at_25_C_kJ_per_mol": {"ωB97M-V": 39.0, "PBE0-D3(BJ)": 38.9, "r²SCAN-D4": 29.4, "LC-ωPBE-D3(BJ)": 44.6, "ωB97M-V in C-PCM": 36.2}, "energy_without_thermal_terms_by_ωB97M-V_kJ_per_mol": -26.7, "centre": "Si2", "centre's_charge": 1.03, "centre's_neighbours": [{"atoms": "Si2–H3", "group": "H₂, which leaves", "length_ang": 2.102, "bond_order": 0.21, "charge": -0.32}, {"atoms": "Si2–O1", "group": "OH", "length_ang": 1.666, "bond_order": 0.75, "charge": -0.92, "hydrogen_bonds_accepted": 0, "angle_from_the_leaving_atom": 85}, {"atoms": "Si2–Si4", "group": "SiH(Si)(Si)", "length_ang": 2.351, "bond_order": 0.9, "charge": -0.0, "angle_from_the_leaving_atom": 80}, {"atoms": "Si2–Si11", "group": "SiH(Si)(Si)", "length_ang": 2.356, "bond_order": 0.89, "charge": -0.03, "angle_from_the_leaving_atom": 80}, {"atoms": "Si2–O13", "group": "O(N)", "length_ang": 1.729, "bond_order": 0.6, "charge": -0.66, "hydrogen_bonds_accepted": 0, "angle_from_the_leaving_atom": 175}], "other_changing_bonds": [{"atoms": "H3–H37", "length_ang": 1.028, "bond_order": 0.43}, {"atoms": "O16–H37", "length_ang": 1.219, "bond_order": 0.43}]}, {"point": "the products' complex", "molecules": "Si₁₀H₁₆NO₂⁻ + H₂ + 3 H₂O", "free_energy_at_25_C_kJ_per_mol": {"ωB97M-V": -87.6, "PBE0-D3(BJ)": -77.6, "r²SCAN-D4": -90.1, "LC-ωPBE-D3(BJ)": -79.6, "ωB97M-V in C-PCM": -89.6}, "energy_without_thermal_terms_by_ωB97M-V_kJ_per_mol": -135.8, "centre": "Si2", "centre's_charge": 1.12, "centre's_neighbours": [{"atoms": "Si2–H3", "group": "H₂, which leaves", "length_ang": 4.279, "bond_order": 0, "charge": 0.0}, {"atoms": "Si2–O1", "group": "O", "length_ang": 1.594, "bond_order": 0.99, "charge": -1.05, "hydrogen_bonds_accepted": 2}, {"atoms": "Si2–Si4", "group": "SiH(Si)(Si)", "length_ang": 2.363, "bond_order": 0.88, "charge": -0.05}, {"atoms": "Si2–Si11", "group": "SiH(Si)(Si)", "length_ang": 2.367, "bond_order": 0.86, "charge": -0.08}, {"atoms": "Si2–O13", "group": "O(N)", "length_ang": 1.702, "bond_order": 0.66, "charge": -0.65, "hydrogen_bonds_accepted": 0}]}], "barrier": {"at_25_C_kJ_per_mol": {"ωB97M-V": 52.1, "PBE0-D3(BJ)": 55.5, "r²SCAN-D4": 47.7, "LC-ωPBE-D3(BJ)": 52.4, "ωB97M-V in C-PCM": 53.9}, "range_over_the_methods_kJ_per_mol": 7.8, "that_range_as_percent_of_ωB97M-V's_barrier": 15, "by_ωB97M-V_it_runs": "from the reactants' complex to saddle 2", "its_parts_by_ωB97M-V_kJ_per_mol": {"energy_in_a_vacuum": 58.7, "the_continuum": 6.4, "zero_point_energy": -18.3, "thermal_enthalpy": -1.4, "minus_T_times_entropy": 6.8}, "the_same_rise_by_the_structures'_B3LYP-D4_kJ_per_mol": 70.8}, "rates": [{"celsius": 25, "barrier_by_ωB97M-V_kJ_per_mol": 52.1, "log10_of_the_rate_per_second_with_1_mol_per_L_of_etchant": {"ωB97M-V": 3.7, "PBE0-D3(BJ)": 3.1, "r²SCAN-D4": 4.4, "LC-ωPBE-D3(BJ)": 3.6, "ωB97M-V in C-PCM": 3.4}, "log10_of_the_dilute_rate_constant_from_the_separate_reactants_by_ωB97M-V_L_per_mol_s": 6.0}, {"celsius": 80, "barrier_by_ωB97M-V_kJ_per_mol": 52.7, "log10_of_the_rate_per_second_with_1_mol_per_L_of_etchant": {"ωB97M-V": 5.1, "PBE0-D3(BJ)": 4.6, "r²SCAN-D4": 5.7, "LC-ωPBE-D3(BJ)": 4.5, "ωB97M-V in C-PCM": 4.8}}], "net_reaction": {"about": "That bond's reaction with the neutral reagent, between separate molecules in the continuum with no explicit water, each at 1 mol/L but for water, which is pure. Against eight measured equilibria, ωB97M-V's net reactions are 28 kJ/mol (109%) too favourable for the four in which HF replaces a borate's OH, and 6 (47%) off on average for the rest.", "smiles": "NO + O[SiH]1[SiH]2[SiH2][SiH]3[SiH2][SiH]([SiH2]2)[SiH2][SiH]1[SiH2]3 >> NO[Si]1(O)[SiH]2[SiH2][SiH]3[SiH2][SiH]([SiH2]2)[SiH2][SiH]1[SiH2]3 + [H][H]", "free_energy_at_25_C_kJ_per_mol": {"ωB97M-V": -66.5, "PBE0-D3(BJ)": -56.1, "r²SCAN-D4": -70.3, "LC-ωPBE-D3(BJ)": -60.7, "CCSD(T)": -64.5, "ωB97M-V in C-PCM": -70.2}, "energy_without_thermal_terms_by_ωB97M-V_kJ_per_mol": -68.9}, "other_saddles_or_held_points": {"about": "These are the structures' own B3LYP-D4 energies, with no thermal terms, above the reactants' complex. None is on the paths above.", "list": [{"between": ["the reactants' complex", "an adduct"], "is_a_saddle": true, "energy_kJ_per_mol": 57.2, "changing_bonds_ang": ["Si–O 2.30"]}, {"between": ["the products' complex", "an adduct"], "is_a_saddle": true, "energy_kJ_per_mol": 104.2, "changing_bonds_ang": ["Si–H 1.88", "H–H 1.07", "N–H 1.23"]}]}, "starts_in_the_search": 9342, "series": ["Si–H on cages cut from silicon, in which what changes is the site", "Si(OH)–H on an edge of a ten-atom cage cut from silicon and capped with H, as on a (100) face with each etchant"], "structures_ang": {"the separate cluster": ["O -1.976 -3.058 0.695", "Si -0.884 -2.355 -0.363", "Si 1.015 -1.841 0.912", "Si 2.613 -0.806 -0.463", "Si 1.733 1.164 -1.385", "Si 1.101 2.618 0.346", "Si -0.516 1.591 1.704", "Si 0.389 -0.368 2.629", "Si -2.395 1.059 0.401", "Si -1.772 -0.402 -1.326", "Si -0.151 0.630 -2.676", "H -2.850 -3.300 0.350", "H -0.534 -3.320 -1.445", "H 1.585 -3.091 1.494", "H 3.022 -1.736 -1.552", "H 3.824 -0.490 0.345", "H 2.763 1.818 -2.243", "H 0.550 3.876 -0.231", "H 2.293 2.974 1.164", "H -0.912 2.523 2.800", "H 1.577 -0.027 3.460", "H -0.615 -1.022 3.514", "H -2.979 2.306 -0.166", "H -3.434 0.418 1.254", "H -2.968 -0.747 -2.151", "H -0.719 1.867 -3.280", "H 0.240 -0.282 -3.787"], "the reactants' complex": ["O -0.700 1.879 0.192", "Si 0.443 1.119 -0.660", "H 1.283 2.066 -1.467", "Si -0.441 -0.430 -2.208", "Si 1.284 -1.418 -3.460", "Si 2.756 -2.574 -2.046", "Si 1.579 -4.238 -0.883", "Si -0.153 -3.262 0.365", "Si -1.593 -2.167 -1.131", "Si 0.789 -1.749 1.893", "Si 1.938 -0.060 0.738", "Si 3.663 -1.067 -0.495", "O 0.112 3.683 1.900", "N -1.015 4.419 2.378", "O -2.775 3.231 -0.846", "O -2.541 0.660 1.631", "O -3.538 3.260 1.947", "H -0.872 4.510 3.388", "H -1.379 0.248 -3.155", "H 0.719 -2.362 -4.466", "H 2.042 -0.375 -4.209", "H 3.848 -3.200 -2.849", "H 2.510 -4.972 0.021", "H 1.014 -5.227 -1.845", "H -0.895 -4.331 1.098", "H -2.078 -3.160 -2.132", "H -2.788 -1.650 -0.410", "H 1.710 -2.492 2.800", "H -0.283 -1.158 2.744", "H 2.549 0.865 1.743", "H 4.602 -1.789 0.410", "H 4.453 -0.028 -1.215", "H -0.251 2.995 1.256", "H -0.921 5.368 2.001", "H -3.236 3.363 0.007", "H -1.967 2.724 -0.561", "H -1.796 1.058 1.087", "H -2.107 0.261 2.399", "H -2.656 3.697 2.106", "H -3.310 2.304 1.932"], "saddle 1": ["O -1.517 1.740 -1.316", "Si -0.583 1.344 0.015", "H -0.491 2.437 1.022", "Si -0.576 -0.763 1.065", "Si -0.219 -2.565 -0.397", "Si 1.811 -2.319 -1.544", "Si 3.550 -2.398 0.030", "Si 3.299 -0.645 1.568", "Si 1.203 -0.803 2.607", "Si 3.367 1.384 0.400", "Si 1.542 1.477 -1.072", "Si 1.828 -0.245 -2.640", "O -2.890 1.266 0.915", "N -3.538 2.311 0.186", "O -3.875 -0.813 -0.455", "O -2.420 -0.288 -2.904", "O -2.406 1.908 3.383", "H -3.506 3.166 0.753", "H -1.799 -1.058 1.860", "H -1.332 -2.694 -1.377", "H -0.181 -3.830 0.392", "H 1.977 -3.433 -2.524", "H 3.528 -3.710 0.737", "H 4.869 -2.281 -0.654", "H 4.384 -0.710 2.591", "H 1.134 -2.069 3.393", "H 1.058 0.321 3.577", "H 3.306 2.513 1.373", "H 4.664 1.505 -0.328", "H 1.645 2.771 -1.819", "H 0.722 -0.224 -3.641", "H 3.104 -0.099 -3.398", "H -4.532 2.071 0.097", "H -3.475 -0.078 0.094", "H -2.420 2.089 -0.989", "H -3.421 -0.742 -1.318", "H -2.005 0.450 -2.393", "H -1.697 -0.910 -3.073", "H -1.506 2.264 3.369", "H -2.597 1.661 2.416"], "intermediate 1": ["O -2.459 0.757 1.159", "Si -1.189 1.289 0.145", "H -0.696 2.708 0.143", "Si 0.370 0.904 2.073", "Si 0.923 -1.232 2.877", "Si 1.847 -2.464 1.111", "Si 3.864 -1.472 0.438", "Si 3.473 0.762 -0.166", "Si 2.470 1.871 1.639", "Si 1.967 0.766 -1.961", "Si -0.107 -0.175 -1.372", "Si 0.339 -2.375 -0.683", "O -2.355 1.888 -1.130", "N -3.289 0.948 -1.677", "O -1.232 3.296 -3.151", "O -3.749 -1.752 -0.913", "O -2.900 -1.858 1.811", "H -3.340 0.889 0.770", "H -0.106 1.649 3.294", "H -0.286 -1.968 3.358", "H 1.881 -1.227 4.024", "H 2.097 -3.887 1.490", "H 4.855 -1.533 1.551", "H 4.448 -2.224 -0.710", "H 4.761 1.400 -0.574", "H 3.409 1.840 2.801", "H 2.326 3.312 1.266", "H 2.563 0.012 -3.104", "H 1.762 2.166 -2.440", "H -0.842 -0.300 -2.671", "H -0.914 -3.087 -0.305", "H 0.918 -3.121 -1.840", "H -4.190 1.436 -1.688", "H -3.030 0.834 -2.664", "H -0.282 3.113 -3.109", "H -1.617 2.791 -2.387", "H -3.539 -0.802 -1.102", "H -3.448 -1.891 0.009", "H -2.619 -0.921 1.676", "H -2.084 -2.341 2.012"], "saddle 2": ["O 1.392 -0.216 2.546", "Si 1.016 0.203 0.978", "H 0.294 -1.766 0.834", "Si 2.314 -0.593 -0.813", "Si 1.348 -2.519 -1.722", "Si -0.876 -2.071 -2.317", "Si -0.830 -0.402 -3.971", "Si 0.154 1.555 -3.123", "Si 2.359 1.051 -2.488", "Si -1.120 2.309 -1.298", "Si -1.213 0.650 0.362", "Si -2.201 -1.258 -0.561", "O 1.703 1.789 0.974", "N 1.115 2.697 1.926", "O -0.659 1.994 4.084", "O -0.211 -2.336 2.938", "O -1.895 -0.558 4.024", "H 0.947 -1.032 2.878", "H 3.711 -0.885 -0.366", "H 2.066 -2.904 -2.977", "H 1.448 -3.682 -0.800", "H -1.498 -3.298 -2.898", "H -2.216 -0.108 -4.434", "H -0.057 -0.876 -5.156", "H 0.166 2.597 -4.193", "H 3.095 0.580 -3.697", "H 3.044 2.286 -2.010", "H -0.510 3.556 -0.751", "H -2.478 2.672 -1.798", "H -2.064 1.152 1.479", "H -3.530 -0.911 -1.152", "H -2.453 -2.306 0.464", "H 0.794 3.495 1.368", "H 1.904 3.049 2.477", "H -0.091 2.133 3.287", "H -1.038 1.092 3.992", "H 0.025 -2.115 1.763", "H 0.001 -3.267 3.102", "H -2.635 -0.482 3.404", "H -1.320 -1.276 3.644"], "the products' complex": ["O 0.214 -0.369 2.378", "Si 0.500 0.346 0.983", "H 2.378 1.781 4.550", "Si 1.992 -0.858 -0.399", "Si 0.992 -2.893 -1.002", "Si -1.010 -2.489 -2.157", "Si -0.536 -1.249 -4.093", "Si 0.476 0.789 -3.516", "Si 2.466 0.343 -2.356", "Si -0.992 2.010 -2.152", "Si -1.494 0.792 -0.213", "Si -2.479 -1.250 -0.810", "O 1.347 1.820 1.083", "N 0.644 2.897 1.735", "O -1.687 2.629 3.399", "O 1.505 -2.552 3.111", "O -2.121 -0.158 3.512", "H 1.017 -1.726 2.815", "H 3.269 -1.143 0.322", "H 1.903 -3.698 -1.864", "H 0.708 -3.702 0.219", "H -1.641 -3.787 -2.543", "H -1.796 -0.993 -4.848", "H 0.370 -2.027 -4.985", "H 0.776 1.561 -4.758", "H 3.384 -0.425 -3.244", "H 3.145 1.626 -2.018", "H -0.357 3.307 -1.779", "H -2.224 2.329 -2.929", "H -2.483 1.564 0.595", "H -3.755 -1.040 -1.553", "H -2.806 -2.029 0.418", "H 0.540 3.617 1.013", "H 1.319 3.273 2.407", "H -0.910 2.662 2.790", "H -1.916 1.674 3.451", "H 1.975 1.351 4.069", "H 1.294 -3.214 2.436", "H -2.777 -0.483 2.878", "H -1.227 -0.285 3.054"]}, "run_times": ["search by a learned potential (OrbMol-v2) plus a model of solvation (40 atoms): 914 s on 32 vCPUs (Intel Xeon).", "convergence of saddles, with the descents to their ends, by B3LYP-D4 in C-PCM water, in PySCF, 5 runs (40 atoms): 2,241 to 4,306 s each on 32 vCPUs (AMD EPYC, Intel Xeon).", "relaxation of the lowest candidates by B3LYP-D4 in C-PCM water, in PySCF, 3 runs (40 atoms): 1,442 to 1,586 s each on 32 vCPUs (AMD EPYC, Intel Xeon).", "vibrations by B3LYP-D4 in C-PCM water, in PySCF, 12 runs (27 to 40 atoms): 805 to 3,875 s each on 32 vCPUs (AMD EPYC, Intel Xeon).", "def2-TZVPD single points in PySCF, in four functionals in SMD water, and in ωB97M-V also in C-PCM and a vacuum, 6 runs (40 atoms): 943 to 2,636 s each on 16 vCPUs (AMD EPYC, Intel Xeon).", "search by a learned potential (OrbMol-v2) plus a model of solvation, 3 runs (13 to 30 atoms): 56 to 753 s each on 16 vCPUs (AMD EPYC).", "relaxation of the lowest candidates by B3LYP-D4 in C-PCM water, in PySCF, 2 runs (27 to 30 atoms): 231 to 735 s each on 16 vCPUs (AMD EPYC).", "relaxation of the lowest candidates by B3LYP-D4 in C-PCM water, in PySCF, 3 runs (2 to 13 atoms): 12 to 147 s each on 4 vCPUs (AMD EPYC).", "vibrations by B3LYP-D4 in C-PCM water, in PySCF, 3 runs (2 to 13 atoms): 4 to 181 s each on 4 vCPUs (AMD EPYC).", "search by a learned potential (OrbMol-v2) plus a model of solvation, 2 runs (2 to 5 atoms): 13 to 72 s each on 4 vCPUs (AMD EPYC).", "def2-TZVPD single points in PySCF, in four functionals in SMD water, and in ωB97M-V also in C-PCM and a vacuum, 2 runs (27 to 30 atoms): 688 to 1,109 s each on 8 vCPUs (AMD EPYC, Intel Xeon).", "def2-TZVPD single points in PySCF, in four functionals in SMD water, and in ωB97M-V also in C-PCM and a vacuum, 3 runs (2 to 13 atoms): 5 to 122 s each on 4 vCPUs (AMD EPYC)."]}